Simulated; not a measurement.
{"series": "Ions by the loss of Cl from MoCl2X (X doubly bound), in the gas", "what_changes": "the ligand X", "about": "These values are gathered from the members' own records, and the series may have further members that aren't given here. A pair of members is compared in the methods that have both. The methods disagree on it if two put it in opposite orders, each by more than any stated margin, and it's otherwise too close to tell if one is within that margin. Signs are counted likewise. A percentage is null where the mean size is within the margin. Agreement between methods doesn't show that they're right.", "quantities": [{"quantity": "the threshold at 0 K of dissociative attachment, with the electron on what is lost, in eV", "methods_and_checks": ["A threshold is the least energy that an electron has to bring for the parts at rest, with no barrier or resonance calculated, and a negative one means that the step gives out energy. Single points in PySCF, in a triple-zeta basis with diffuse functions (quadruple zeta for CCSD(T)), on ωB97X-D3(BJ) structures, with a shared spin–orbit shift and, unless the value is vertical, zero-point energy. A member may never have been made. Each ion has the lowest form that any start reached. Other isomers weren't searched for, and may lie lower. Thresholds of attachment aren't checked against measurements."], "members": [{"member": "e⁻ + MoOCl2 → MoOCl + Cl⁻ (X = O)", "ωB97M-V": 0.82, "PBE0-D3(BJ)": 0.86, "r²SCAN-D4": 0.88, "B2GP-PLYP-D3(BJ)": 0.93, "CCSD(T)": 0.82}, {"member": "e⁻ + MoSCl2 → MoSCl + Cl⁻ (X = S)", "note": "In the reference determinant of B2GP-PLYP-D3(BJ), MoSCl2 is a mixture of spins (⟨S²⟩ is 2.22, against 2.00 for a pure triplet), which makes B2GP-PLYP-D3(BJ) less sure.", "ωB97M-V": 0.52, "PBE0-D3(BJ)": 0.59, "r²SCAN-D4": 0.65, "B2GP-PLYP-D3(BJ)": 0.71, "CCSD(T)": 0.57}, {"member": "e⁻ + Mo(NtBu)Cl2 → Mo(NtBu)Cl + Cl⁻ (X = NtBu, tert-butylimido)", "ωB97M-V": 0.65, "PBE0-D3(BJ)": 0.67, "r²SCAN-D4": 0.69, "B2GP-PLYP-D3(BJ)": 0.79}], "agreement": {"margin": 0.05, "all methods": {"on_each_member's_sign": {"agree": 3, "disagree": 0}, "on_each_pair's_order": {"agree": 2, "disagree": 0, "too_close_to_tell": 1}}, "PBE0-D3(BJ) against ωB97M-V": {"on_each_member's_sign": {"agree": 3, "disagree": 0}, "on_each_pair's_order": {"agree": 3, "disagree": 0}, "mean_difference": 0.0433, "mean_absolute_difference_as_percent_of_the_mean_size": 6.5, "mean_absolute_difference_in_changes_between_members_as_percent_of_their_mean_size": 16.7}, "r²SCAN-D4 against ωB97M-V": {"on_each_member's_sign": {"agree": 3, "disagree": 0}, "on_each_pair's_order": {"agree": 2, "disagree": 0, "too_close_to_tell": 1}, "mean_difference": 0.0767, "mean_absolute_difference_as_percent_of_the_mean_size": 11.6, "mean_absolute_difference_in_changes_between_members_as_percent_of_their_mean_size": 30.0}, "B2GP-PLYP-D3(BJ) against ωB97M-V": {"on_each_member's_sign": {"agree": 3, "disagree": 0}, "on_each_pair's_order": {"agree": 3, "disagree": 0}, "mean_difference": 0.147, "mean_absolute_difference_as_percent_of_the_mean_size": 22.1, "mean_absolute_difference_in_changes_between_members_as_percent_of_their_mean_size": 26.7}, "CCSD(T) against ωB97M-V": {"on_each_member's_sign": {"agree": 2, "disagree": 0}, "on_each_pair's_order": {"agree": 1, "disagree": 0}, "mean_difference": 0.025, "mean_absolute_difference_as_percent_of_the_mean_size": 3.7, "mean_absolute_difference_in_changes_between_members_as_percent_of_their_mean_size": 16.7}}}, {"quantity": "the threshold at 0 K of dissociative ionisation, in eV", "methods_and_checks": ["A threshold is the least energy that an electron has to bring for the parts at rest, with no barrier or resonance calculated, and a negative one means that the step gives out energy. Single points in PySCF, in a triple-zeta basis with diffuse functions (quadruple zeta for CCSD(T)), on ωB97X-D3(BJ) structures, with a shared spin–orbit shift and, unless the value is vertical, zero-point energy. A member may never have been made. Each ion has the lowest form that any start reached. Other isomers weren't searched for, and may lie lower. The check that follows covers only the members that are marked as within it. On 16 measured thresholds of dissociative ionisation (of halomethanes, three hydrides and three carbonyls), ωB97M-V is off by a mean of 0.25 eV (2.1%), which passes the limit of 3% that was set beforehand, as do its trends."], "members": [{"member": "e⁻ + MoOCl2 → MoOCl⁺ + Cl + 2 e⁻ (X = O)", "ωB97M-V": 12.66, "PBE0-D3(BJ)": 12.7, "r²SCAN-D4": 12.82, "B2GP-PLYP-D3(BJ)": 12.65, "CCSD(T)": 12.69}, {"member": "e⁻ + MoSCl2 → MoSCl⁺ + Cl + 2 e⁻ (X = S)", "note": "In the reference determinant of B2GP-PLYP-D3(BJ), MoSCl2 is a mixture of spins (⟨S²⟩ is 2.22, against 2.00 for a pure triplet), which makes B2GP-PLYP-D3(BJ) less sure. In the reference determinant of CCSD(T), MoSCl⁺ is a mixture of spins (⟨S²⟩ is 2.18, against 2.00 for a pure triplet), which makes CCSD(T) and B2GP-PLYP-D3(BJ) less sure.", "ωB97M-V": 12.37, "PBE0-D3(BJ)": 12.39, "r²SCAN-D4": 12.47, "B2GP-PLYP-D3(BJ)": 12.43, "CCSD(T)": 12.36}, {"member": "e⁻ + Mo(NtBu)Cl2 → Mo(NtBu)Cl⁺ + Cl + 2 e⁻ (X = NtBu, tert-butylimido)", "note": "In the reference determinant of B2GP-PLYP-D3(BJ), Mo(NtBu)Cl⁺ is a mixture of spins (⟨S²⟩ is 2.28, against 2.00 for a pure triplet), which makes B2GP-PLYP-D3(BJ) less sure.", "ωB97M-V": 11.56, "PBE0-D3(BJ)": 11.51, "r²SCAN-D4": 11.55, "B2GP-PLYP-D3(BJ)": 11.62}], "agreement": {"margin": 0.05, "all methods": {"on_each_member's_sign": {"agree": 3, "disagree": 0}, "on_each_pair's_order": {"agree": 3, "disagree": 0}}, "PBE0-D3(BJ) against ωB97M-V": {"on_each_member's_sign": {"agree": 3, "disagree": 0}, "on_each_pair's_order": {"agree": 3, "disagree": 0}, "mean_difference": 0.00333, "mean_absolute_difference_as_percent_of_the_mean_size": 0.3, "mean_absolute_difference_in_changes_between_members_as_percent_of_their_mean_size": 8.2}, "r²SCAN-D4 against ωB97M-V": {"on_each_member's_sign": {"agree": 3, "disagree": 0}, "on_each_pair's_order": {"agree": 3, "disagree": 0}, "mean_difference": 0.0833, "mean_absolute_difference_as_percent_of_the_mean_size": 0.7, "mean_absolute_difference_in_changes_between_members_as_percent_of_their_mean_size": 15.5}, "B2GP-PLYP-D3(BJ) against ωB97M-V": {"on_each_member's_sign": {"agree": 3, "disagree": 0}, "on_each_pair's_order": {"agree": 3, "disagree": 0}, "mean_difference": 0.0367, "mean_absolute_difference_as_percent_of_the_mean_size": 0.4, "mean_absolute_difference_in_changes_between_members_as_percent_of_their_mean_size": 6.4}, "CCSD(T) against ωB97M-V": {"on_each_member's_sign": {"agree": 2, "disagree": 0}, "on_each_pair's_order": {"agree": 1, "disagree": 0}, "mean_difference": 0.01, "mean_absolute_difference_as_percent_of_the_mean_size": 0.2, "mean_absolute_difference_in_changes_between_members_as_percent_of_their_mean_size": 13.8}}}, {"quantity": "the threshold at 0 K of dissociative attachment, with the electron on what remains, in eV", "methods_and_checks": ["A threshold is the least energy that an electron has to bring for the parts at rest, with no barrier or resonance calculated, and a negative one means that the step gives out energy. Single points in PySCF, in a triple-zeta basis with diffuse functions (quadruple zeta for CCSD(T)), on ωB97X-D3(BJ) structures, with a shared spin–orbit shift and, unless the value is vertical, zero-point energy. A member may never have been made. Each ion has the lowest form that any start reached. Other isomers weren't searched for, and may lie lower. Thresholds of attachment aren't checked against measurements."], "members": [{"member": "e⁻ + MoOCl2 → MoOCl⁻ + Cl (X = O)", "note": "The methods disagree on the spin of MoOCl⁻: the quintet is lower in PBE0-D3(BJ) and r²SCAN-D4, by up to 0.12 eV. The relaxed MoOCl⁻ is taken as the triplet in every method.", "ωB97M-V": 2.88, "PBE0-D3(BJ)": 3.08, "r²SCAN-D4": 3.19, "B2GP-PLYP-D3(BJ)": 2.99, "CCSD(T)": 2.84}, {"member": "e⁻ + MoSCl2 → MoSCl⁻ + Cl (X = S)", "note": "In the reference determinant of B2GP-PLYP-D3(BJ), MoSCl2 is a mixture of spins (⟨S²⟩ is 2.22, against 2.00 for a pure triplet), which makes B2GP-PLYP-D3(BJ) less sure.", "ωB97M-V": 2.06, "PBE0-D3(BJ)": 2.1, "r²SCAN-D4": 2.27, "B2GP-PLYP-D3(BJ)": 2.31, "CCSD(T)": 2.17}, {"member": "e⁻ + Mo(NtBu)Cl2 → Mo(NtBu)Cl⁻ + Cl (X = NtBu, tert-butylimido)", "note": "In the reference determinant of B2GP-PLYP-D3(BJ), Mo(NtBu)Cl⁻ is a mixture of spins (⟨S²⟩ is 2.17, against 2.00 for a pure triplet), which makes B2GP-PLYP-D3(BJ) less sure.", "ωB97M-V": 2.86, "PBE0-D3(BJ)": 3.19, "r²SCAN-D4": 3.37, "B2GP-PLYP-D3(BJ)": 2.97}], "agreement": {"margin": 0.05, "all methods": {"on_each_member's_sign": {"agree": 3, "disagree": 0}, "on_each_pair's_order": {"agree": 2, "disagree": 0, "too_close_to_tell": 1}}, "PBE0-D3(BJ) against ωB97M-V": {"on_each_member's_sign": {"agree": 3, "disagree": 0}, "on_each_pair's_order": {"agree": 2, "disagree": 0, "too_close_to_tell": 1}, "mean_difference": 0.19, "mean_absolute_difference_as_percent_of_the_mean_size": 7.3, "mean_absolute_difference_in_changes_between_members_as_percent_of_their_mean_size": 35.4}, "r²SCAN-D4 against ωB97M-V": {"on_each_member's_sign": {"agree": 3, "disagree": 0}, "on_each_pair's_order": {"agree": 2, "disagree": 0, "too_close_to_tell": 1}, "mean_difference": 0.343, "mean_absolute_difference_as_percent_of_the_mean_size": 13.2, "mean_absolute_difference_in_changes_between_members_as_percent_of_their_mean_size": 36.6}, "B2GP-PLYP-D3(BJ) against ωB97M-V": {"on_each_member's_sign": {"agree": 3, "disagree": 0}, "on_each_pair's_order": {"agree": 2, "disagree": 0, "too_close_to_tell": 1}, "mean_difference": 0.157, "mean_absolute_difference_as_percent_of_the_mean_size": 6.0, "mean_absolute_difference_in_changes_between_members_as_percent_of_their_mean_size": 17.1}, "CCSD(T) against ωB97M-V": {"on_each_member's_sign": {"agree": 2, "disagree": 0}, "on_each_pair's_order": {"agree": 1, "disagree": 0}, "mean_difference": 0.035, "mean_absolute_difference_as_percent_of_the_mean_size": 3.0, "mean_absolute_difference_in_changes_between_members_as_percent_of_their_mean_size": 18.3}}}]}